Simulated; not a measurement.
{"formula": "CeCo9Ga4", "space_group": "I4/mcm", "property": "magnetocrystalline anisotropy and orbital moments", "method": {"name": "r²SCAN with spin–orbit coupling, by second variation with a local stand-in for r²SCAN's exchange–correlation kernel in the spins' response", "program": "dft", "known_error": "On 20 ferromagnetic metals in our tests, given their measured structures and orders, it had the measured easy direction for 15 and the anisotropy constant within a factor of two for 10, but another order can reverse its sign."}, "notes": ["Orbital moments are means over a site's atoms, within atomic spheres, in second variation, and positive where parallel to the atom's spin.", "The anisotropy field is 2K/M, the magnetic hardness is √(K/μ₀M²), and the bound on the energy product is for a coercivity as large as that field.", "The finest k-mesh has 3,375 points, with 203 empty bands and a smearing of 0.1 eV.", "The anisotropy is for 0 K, and includes the dipolar energy. We haven't tested the orbital moments against measurements.", "The remaining notes are on the crystal's structure and ground state.", "r²SCAN leaves the 4f electron of trivalent Ce at the Fermi level, which can make an insulator a metal. A partly filled 4f shell has several states in r²SCAN, and a calculation can end in one that is up to 0.1 eV per atom above the lowest. r²SCAN puts the magnetic metals Cr, Fe and Co too low in energy beside many of their compounds, so one that has been made can seem unstable, most of all where that element is among its competing phases.", "r²SCAN can give a metal moments that are too large, or that the real one lacks, and can choose the wrong order."], "caution": "Some of these results are doubtful; see the notes after them.", "values": {"anisotropy_constant_MJ_per_m3": 1.85, "anisotropy_energy_meV_per_magnetic_atom": 0.22, "easy_axis": "c", "direction_is_clear_of_the_k_point_error": true, "anisotropy_field_T": 5.7, "magnetic_hardness_parameter": 1.88, "bound_on_the_energy_product_kJ_per_m3": 131, "spin_magnetisation_T": 0.81, "orbital_moments_μB": {"spins along c": {"Ce": -0.366, "Co1": 0.079, "Co2": 0.078, "Co3": 0.08}, "spins along a": {"Ce": -0.347, "Co1": 0.077, "Co2": 0.081, "Co3": 0.081}}}, "structure": {"cell": {"a": 8.035, "c": 11.568}, "sites": [["Ce", "4a", 0, 0, 0.25], ["Co", "4d", 0, 0.5, 0], ["Co", "16k", 0.0583, 0.1977, 0], ["Co", "16l", 0.1105, 0.6105, 0.3262], ["Ga", "16l", 0.183, 0.683, 0.1268]], "relaxed_in": "r²SCAN", "starting_structure": "a calculated one from the Materials Project"}, "ground_state": {"method": "r²SCAN", "program": "dft", "energy_above_hull_meV_per_atom": 43, "magnetic_order": "ferrimagnetic"}, "notes_on_the_results": {"notes": ["In the calculated order, spins are parallel out to 3.31 Å, and opposed in all of the Ce–Co2 pairs at 3.33 Å and in all of the Ce–Co3 pairs at 3.37 Å. An element's sites are numbered as they come in the structure. The real crystal's pattern can be another.", "Spin–orbit coupling is added to the collinear state by second variation. In r²SCAN the spin moments within atomic spheres are Ce −0.92, Co1 1.93, Co2 1.82, Co3 1.54, Ga −0.05 μB. The magnetic atoms are taken to be those of Ce, Co1, Co2 and Co3.", "The easy axis is c. Spins at right angles to it, along a, cost 0.215 meV per magnetic atom more, so K = 1.85 MJ/m³, to within about 0.19 from the k-points and their smearing.", "In meV per magnetic atom, the energy along a less that along c is made of +0.221 from spin–orbit coupling in second variation and −0.006 from the dipolar fields of every atom's moment (without a sample's shape). Half the change in each element's spin–orbit energy is Ce +0.273, Co −0.012, Ga −0.004. That splits what two elements cause together equally between them, and would add up to the first part if second order were exact.", "The DFT code's own check of how the spins respond is poor here, so second variation may be far off a self-consistent result."]}, "run_times": {"this_property": ["r²SCAN single point with force-theorem magnetic anisotropy, 3 runs (28 atoms, 5×5×5 k-mesh, spin-polarised): from 7.0 min to 49 min (15×15×15 k-mesh for the non-self-consistent bands) on 16 vCPUs, summing to 65 min.", "pymatgen, Ewald sums of magnetic dipoles: 1 s on 4 vCPUs (Intel Xeon).", "Together these used 17 vCPU-hours."]}}